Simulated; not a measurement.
{"formula": "HfZrRuRh", "space_group": "F-43m", "property": "relaxed structure and formation energy", "method": {"name": "r²SCAN", "program": "dft", "known_error": "On alloys and other crystals with few anions or none in our tests, it missed measured formation enthalpies by 0.05 eV per atom and volumes by 1.5% on average. Its competing phases and elements may have used any of our builds. Put on one zero, their energies agreed within 0.13 meV per atom in nine of ten, but about one magnetic run in fifty ended in another state."}, "notes": ["A learned potential took the relaxation's first steps, and DFT finished it. No distortion of lower symmetry was looked for, except any that an order of spins or orbitals brings, so the crystal may be unstable against one.", "The values with spin–orbit coupling rest on a further run, with no atom moved. All the others leave it out.", "The hull is built from a list of measured and predicted phases of these elements, in the same method. Most of those were relaxed by a learned potential and then loosely by DFT, which in a few left the potential's cell as it was.", "In our tests the cohesive energies of 22 transition metals missed by 0.4 eV per atom on average, and a compound carries its elements' errors in proportion.", "The states at the Fermi level are averaged over about 0.1 eV.", "Our list of phases has no other structure of this formula, so none was compared."], "values": {"formation_energy_eV_per_atom": -0.794, "energy_above_hull_meV_per_atom": 74, "cohesive_energy_eV_per_atom": 6.74, "band_gap_eV": 0.0, "states_at_fermi_level_per_eV_per_atom": 0.77, "unenhanced_sommerfeld_coefficient_mJ_per_K2_per_mol_of_atoms": 1.82, "density_g_per_cm3": 11.41, "volume_Å3_per_atom": 17.24, "magnetic_order": "none", "formation_energy_with_spin_orbit_eV_per_atom": -0.798, "band_gap_with_spin_orbit_eV": 0.0, "states_at_fermi_level_with_spin_orbit_per_eV_per_atom": 0.77, "dimensions_of_bonding": 3, "is_polar": false, "nearest_neighbours_Å": {"Hf–Rh": 2.82, "Hf–Ru": 2.82, "Zr–Ru": 2.82}, "neighbours": {"Hf": "4 Rh at 2.82 Å, 4 Ru at 2.82 Å and 6 Zr at 3.25 Å", "Zr": "4 Ru at 2.82 Å, 4 Rh at 2.82 Å and 6 Hf at 3.25 Å", "Ru": "4 Hf at 2.82 Å, 4 Zr at 2.82 Å and 6 Rh at 3.25 Å", "Rh": "4 Hf at 2.82 Å, 4 Zr at 2.82 Å and 6 Ru at 3.25 Å"}, "lowest_mixture_of_other_formulas": [{"formula": "HfZr5Rh6", "space_group": "C2/m", "share_of_atoms": 0.5, "formation_energy_eV_per_atom": -0.897, "structure_is_by_analogy": true}, {"formula": "HfRu", "space_group": "Pm-3m", "share_of_atoms": 0.333, "formation_energy_eV_per_atom": -0.864, "structure_is_from": "the Materials Project"}, {"formula": "HfZrRu2", "space_group": "Fm-3m", "share_of_atoms": 0.167, "formation_energy_eV_per_atom": -0.79, "structure_is_from": "the Materials Project"}], "energy_above_that_mixture_meV_per_atom": 74}, "structure": {"cell": {"a": 6.51}, "sites": [["Hf", "4a", 0, 0, 0], ["Zr", "4b", 0.5, 0.5, 0.5], ["Ru", "4c", 0.25, 0.25, 0.25], ["Rh", "4d", 0.75, 0.75, 0.75]], "relaxed_in": "r²SCAN", "before_relaxation": {"source": "a calculated one from the Open Quantum Materials Database", "space_group": "F-43m", "cell": {"a": 6.538}, "sites": [["Hf", "4a", 0, 0, 0], ["Zr", "4b", 0.5, 0.5, 0.5], ["Ru", "4c", 0.25, 0.25, 0.25], ["Rh", "4d", 0.75, 0.75, 0.75]]}}, "notes_on_the_results": {"notes": ["The formation energy is relative to hcp Hf, ω-Zr (lower in r²SCAN than its usual form), hcp Ru and fcc Rh.", "No lower state came from starting with parallel or opposed spins. The first, coarse run had moments, which died in the relaxation."]}, "run_times": {"relaxation_and_ground_state": ["The learned potential PET-MAD, first guess at the structure, which DFT may not use (4 atoms): 12 s on 4 vCPUs (AMD EPYC).", "r²SCAN single point, 14 runs: from 5 s (4 atoms, 8×8×8 k-mesh, spin-polarised, light settings) to 24 s (8 atoms, 256 k-points, spin-polarised, light settings) on 4 vCPUs, summing to 2.5 min.", "r²SCAN relaxation, 3 runs (4 atoms, 4 steps): from 14 s to 21 s (both of those: 8×8×8 k-mesh, spin-polarised) on 4 vCPUs, summing to 55 s.", "r²SCAN single point with band energies (4 atoms, 9×9×9 k-mesh, bands at 108 k-points): 11 s on 4 vCPUs (AMD EPYC).", "r²SCAN single point with density of states (4 atoms, 2,000 k-points): 13 s on 4 vCPUs (AMD EPYC).", "r²SCAN+SOC single point with density of states (4 atoms, 2,000 k-points): 14 s on 16 vCPUs (AMD EPYC).", "Together these used 20 vCPU-minutes."]}}